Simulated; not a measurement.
{"formula": "Mg3VO4", "space_group": "Pm-3m", "property": "orbital make-up of the electronic states", "method": {"name": "r²SCAN+U (U = 1 eV on V), with Löwdin's projections of the states", "program": "our DFT code", "known_error": "In our tests on eleven compounds of Cr to Ni, VASP's U, which acts on other orbitals than our DFT code's, gave the d states 1 to 9 points more of the valence edge, in one made the lowest empty state another band's, and moved the d states' centre up by up to 0.4 eV and the anion's p down by up to 0.6 in the five where those were compared, while another choice of orbitals often changes a share by 10 to 60% of itself."}, "notes": ["Our DFT code projects the states on free atoms' orbitals, made orthogonal by Löwdin's method, and our own script averages over energy, so counts and shares are approximate.", "A shell's centre is the mean energy of the middle 80% of its filled states, over all its element's atoms, and its marks are the means around their 10% and 90% points. Its count includes its share of the bonds, so a formally empty shell has one too.", "What a shell has below the lowest energy that is counted, as in the 2s bands of N, O and F, is left out, so its count can be short.", "Energies are from the valence-band top, and states are counted down to −12 eV. A shell may have gaps between its marks, so its centre is a mean and needn't be a level. Weight in a distant band can pull a mark far out, and the centre too.", "The U lowers the filled states of the shell that it acts on and raises the empty ones, so these figures depend on its size.", "The shares of the highest filled and the lowest empty state are means over any states that are degenerate with them. Those within 0.3 eV can differ, since a flatter band nearby can outweigh that state.", "The remaining notes are on the crystal's structure and ground state.", "In our tests on oxides, the gap in r²SCAN with a U missed measured ones by 0.5 eV on average, and was about as often too wide as too narrow.", "r²SCAN+U can choose the wrong magnetic order, or give one to a crystal that really has none."], "caution": "Some of these results are doubtful; see the notes after them.", "structure": {"cell": {"a": 4.243}, "sites": [["Mg", "3c", 0, 0.5, 0.5], ["V", "1a", 0, 0, 0], ["O", "1b", 0.5, 0.5, 0.5], ["O", "3d", 0.5, 0, 0]], "relaxed_in": "r²SCAN+U (U = 1 eV on V)", "starting_structure": "a calculated one from the Alexandria database"}, "values": {"filled_shells": {"V 3d": {"electrons_per_atom": 3.6, "centre_eV": -1.31, "lower_mark_eV": -6.2, "upper_mark_eV": -0.1}, "O 2p": {"electrons_per_atom": 5.4, "centre_eV": -5.33, "lower_mark_eV": -7.1, "upper_mark_eV": -4.1}}, "shares_within_0.3_eV_of_the_valence_band_top_percent": {"V 3d": 86, "O 2p": 12, "the rest": 2}, "shares_within_0.3_eV_of_the_conduction_band_bottom_percent": {"O 2p": 3, "the rest": 97}, "shares_of_the_highest_filled_state_percent": {"V 3d": 84, "O 2p": 15, "the rest": 1}, "shares_of_the_lowest_empty_state_percent": {"the rest": 100}}, "ground_state": {"method": "r²SCAN+U", "program": "our DFT code", "energy_above_hull_meV_per_atom": 18, "magnetic_order": "antiferromagnetic"}, "notes_on_the_results": {"notes": ["The rest of the states lies in shells that aren't named, such as most elements' outer s, or in no orbital, as between the atoms. At the conduction-band bottom it is so large that the named shells are a poor description. Most metals' empty p shells aren't projected on, so their neighbours' counts and shares take in part of that weight.", "The remaining notes are on the crystal's structure and ground state.", "Another structure of this formula, one from OQMD in space group P2/c, lies 14 meV per atom below the crystal.", "The lowest calculated mixture of competing phases rests on the fitted energy of V, with which that metal's compounds are usually off by 0.1 eV for each of its atoms, and seldom by over 0.3. Alloys and other metal-rich compounds of V are left out in r²SCAN+U, and one of them might lower the mixture."]}, "run_times": {"this_property": ["Our DFT code, r²SCAN+U single point with density of states (16 atoms, 5×5×5 k-mesh, 12×12×12 k-mesh for the density of states, spin-polarised): 21 s on 16 vCPUs (AMD EPYC)."]}}